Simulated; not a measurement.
{"formula": "Pd4Pt2Au3", "space_group": "C2/m", "property": "plasma frequency and Fermi velocity", "method": {"name": "r²SCAN", "program": "The DFT code and BoltzTraP2 26.3.1", "known_error": "In our tests on 28 metals, its plasma frequencies missed the measured ones by 13% in the median and were mostly too high, most of all in the magnets Fe and FeSn, at 1.7 and 2.6 times the measured."}, "notes": ["BoltzTraP2 interpolated the bands from 10432 irreducible k-points. The sums over the Fermi surface are at 300 K, without spin–orbit coupling. The plasma frequency is Drude's, unscreened. All electrons are taken to have one mean free path λ, which isn't calculated. Correlations that make electrons heavier are left out."], "caution": "Some of these results are doubtful; see the notes after them.", "structure": {"cell": {"a": 11.986, "b": 3.985, "c": 6.28, "beta": 108.35}, "sites": [["Pd", "4i", 0.2237, 0, 0.3333], ["Pd", "4i", 0.4448, 0, 0.6691], ["Pt", "4i", 0.3311, 0, 0.9962], ["Au", "2a", 0, 0, 0], ["Au", "4i", 0.1121, 0, 0.6626]], "relaxed_in": "r²SCAN", "starting_structure": "a calculated one from the Alexandria database"}, "values": {"plasma_frequency_eV": 4.61, "rms_fermi_velocity_1e5_m_per_s": 3.69, "resistivity_times_mean_free_path_1e-16_ohm_m2": 10.8, "lowest_plasma_frequency_eV": 3.92, "highest_plasma_frequency_eV": 4.97, "resistivity_times_mean_free_path_along_best_axis_1e-16_ohm_m2": 9.38, "resistivity_times_mean_free_path_along_worst_axis_1e-16_ohm_m2": 14.0}, "ground_state": {"method": "r²SCAN", "program": "dft", "energy_above_hull_meV_per_atom": 55, "magnetic_order": "none"}, "notes_on_the_results": {"notes": ["The plasma frequency is 4.97 eV along b, 4.87 at 3° from [10−1] and 3.92 at 26° from the normal to the ab plane, with a root mean square of 4.61. On their own k-mesh, these sums have 0.95 states per eV and atom at the Fermi level.", "The resistivity times λ is 9.38 × 10⁻¹⁶ Ω m² at 22° from [10−1], 9.89 along b and 14.0 at 14° from [101], with a harmonic mean of 10.8.", "These figures aren't quite converged: between the two densest k-meshes that were used, the lowest, the middle and the highest plasma frequency differ by 0.14, 0.14 and 0.15 eV, and their root mean square by 3%."]}, "run_times": {"this_property": ["r²SCAN single point with band energies, 23 runs (9 atoms, 360 k-points): from 14 s (bands at 153 k-points) to 32 s (bands at 948 k-points) on 16 vCPUs (AMD EPYC), summing to 9.0 min.", "BoltzTraP2, band interpolation and Boltzmann transport, 3 runs (9 atoms): from 12 s (9 bands, 153 irreducible k-points) to 22 s (10 bands, 1,171 irreducible k-points) on 4 vCPUs (AMD EPYC), summing to 48 s.", "BoltzTraP2, band interpolation and Boltzmann transport, 2 runs (9 atoms, 10 bands): 66 s (3,350 irreducible k-points) and 5.8 min (10,432 irreducible k-points) on 32 vCPUs (AMD EPYC).", "Together these used 6.2 vCPU-hours."]}}